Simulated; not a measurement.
{"formula": "SrLa2Zn3", "space_group": "P4/mmm", "property": "optical response and colour of a metal", "method": {"name": "r²SCAN", "program": "dft", "known_error": "In our tests on 21 metals, its reflectance near 633 nm missed the measured one by 4 percentage points in the median, but by 19 to 28 in copper, TiN and AuAl₂, and in an earlier test by 38 in VN."}, "notes": ["The spectrum is that of independent particles, without local fields or spin–orbit coupling. The free electrons' damping isn't calculated, but taken as 0.1 eV. The transitions between bands are smeared by 0.1 eV, and their lifetimes, which would smooth peaks and dips, are left out.", "A reflectance is a flat surface's at normal incidence, and the colour is that of its mirror reflection in daylight. They and ε are means over polarisations. The film is free-standing and has that mean ε, and the sunlight is AM1.5G. The sphere is far smaller than the wavelength, and a value for a range is a mean over photon energy. The dip is the lowest clear local minimum from 390 to 750 nm, and its place is only rough.", "r²SCAN misplaces the f levels of La, so the transitions from or to them are unreliable.", "The lowest plasmon is taken as the first energy at which ε₁ rises through zero with an ε₂ under 2, or under 5 if that zero is sharp. The strongest peak of energy loss can lie far higher. Over 8 eV ε₁ often grazes zero, so the plasmon can be many eV wide, and another zero could have counted. Its energy hasn't been tested against measurement."], "values": {"unscreened_plasma_energy_of_free_electrons_eV": 3.51, "least_unscreened_plasma_energy_over_polarisations_eV": 3.05, "polarisation_of_plasmon_and_onset": "across c", "lowest_plasmon_eV": 11.53, "interband_onset_eV": null, "reflectance_percent": {"450 nm": 60, "550 nm": 61, "633 nm": 59, "650 nm": 60}, "permittivity_at_633_nm": {"ε1": -6.0, "ε2": 18}, "dip_in_reflectance": {"wavelength_nm": 620, "reflectance_percent": 59}, "interband_ε2": {"0.5 eV": 76, "0.75 eV": 45, "1 eV": 39, "1.25 eV": 29, "1.5 eV": 23, "2 eV": 18, "3 eV": 6.8, "5 eV": 5.1}, "plasmonic_quality_−ε1/ε2_at_633_nm": 0.34, "colour_CIELAB": {"L*": 83, "a*": -4, "b*": 1, "C*": 4}, "sunlight_absorbed_by_an_opaque_piece_percent": 37, "daylight_through_a_10_nm_film_percent": 26, "width_of_hyperbolic_range_eV": 0.0, "absorption_of_a_small_sphere_in_water_um2_per_um3": {"400 to 700 nm": 24, "700 to 1350 nm": 5.4}, "mean_interband_ε2_from_800_to_2500_nm": 39}, "structure": {"cell": {"a": 3.8, "c": 11.368}, "sites": [["Sr", "1a", 0, 0, 0], ["La", "2g", 0, 0, 0.3393], ["Zn", "1d", 0.5, 0.5, 0.5], ["Zn", "2h", 0.5, 0.5, 0.1832]], "relaxed_in": "r²SCAN", "starting_structure": "a calculated one from the Alexandria database"}, "ground_state": {"method": "r²SCAN", "program": "dft", "energy_above_hull_meV_per_atom": 27, "magnetic_order": "none"}, "notes_on_the_results": {"notes": ["The free electrons' plasma energy is 3.51 eV (3.7 across c and 3.0 along c). The plasmon is given for light polarised across c, where the crystal conducts best. With the transitions between bands, the lowest plasmon lies at 11.53 eV, where that polarisation's ε₁ rises through zero and ε₂, with the free electrons' part, is 0.24.", "Up to 8 eV, the mean ε₂ of the transitions between bands has a local peak of 7.0 at 4.6 eV. For light polarised across c, the ε₂ of the transitions between bands is already over 1 at 0.3 eV, the lowest energy that is looked at, so no onset is given. A clear window, in which it stays under 1 just above the plasmon, is looked for only where the plasmon lies under 5 eV.", "The absorption of a small sphere of it in water has no strong, clear peak between 0.5 and 5 eV, but rises to 101 μm² per μm³ by 5 eV. The sphere's plasmon needs ε₁ near −3.5 and a small ε₂.", "From 0.82 eV to 1.03 eV, ε₁ is negative for one polarisation and positive for another. But to count as hyperbolic it has to be larger in size than ε₂ in both, and no such range is 0.05 eV wide. Within that stretch it comes nearest at 0.92 eV, where ε is −18 + 41i across c and 8.1 + 40i along c."]}, "run_times": {"this_property": ["r²SCAN single point with independent-particle optics (6 atoms, 384 k-points, 192-point k-mesh for the optics, 112 bands, k·p interpolation between the k-points): 60 s on 4 vCPUs (AMD EPYC)."]}}